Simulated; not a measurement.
{"material": "Ge₀.₉₃₇₅Sn₀.₀₆₂₅/In₀.₃₇₅Al₀.₆₂₅P₀.₈₁₂₅Sb₀.₁₈₇₅ on GaAs(110)", "family": "junctions between semiconductors of different families", "design": {"substrate": "GaAs", "face": "110", "first": "Ge0.9375Sn0.0625", "second": "In0.375Al0.625P0.8125Sb0.1875"}, "junction": "Ge₀.₉₃₇₅Sn₀.₀₆₂₅/In₀.₃₇₅Al₀.₆₂₅P₀.₈₁₂₅Sb₀.₁₈₇₅ on GaAs(110)", "substrate": "GaAs", "face": "110", "method": "VASP. Each layer is strained to the substrate's lattice and relaxed in r²SCAN+rVV10. Its band edges are HSE06's, plus the shift that spin–orbit coupling gives the valence edge in r²SCAN. A superlattice of the two, relaxed in r²SCAN, lines them up. An alloy's conduction edge is the centre of its lowest unfolded valley. Its valence edge comes from the centre of its cell's three top levels, split again by the standard three-band formula, with its parents' calculated splitting under this strain and the cell's own strength of spin–orbit coupling.", "check_against_measurements": {"summary": "Against 14 measured junctions between families, the barrier for holes missed by 0.38 eV on average and by up to 0.75. Ten have germanium or its tin alloy as one side, six of them from one laboratory, and all ten steps came out too large in size. Only two join a III–V to a II–VI, and both came out about 0.2 eV too small. The other two, with silicon and copper chloride, came out 0.6 eV too small, and silicon-rich layers were left out of these rules after that was seen. Ten were measured on (001), where the offset depends on the interface's make-up, and all were calculated on (110). Barriers for electrons missed by 0.34 on average, their changes were no better than predicting none, and the gaps weren't scored.", "properties": {"barrier for holes": {"bar": "missed, with values 0.38 eV off on average against a bar of 0.34, though its error in a change is 0.17 where predicting no change has 0.49", "least_change_taken_as_resolved": "0.65 eV"}}, "failed": {"barrier for electrons": "an error in a change of 0.34 eV, against a bar of 0.17 and 0.33 for predicting no change"}}, "limits": "The atoms are at rest and the interfaces abrupt. Each layer is taken as coherent and uniform, whether or not it could be grown so. This method's gaps are mostly too small, by up to about 0.3 eV in cubic III–V compounds, 0.5 in cubic II–VI ones and 0.9 in ZnO, so it can close a narrow gap that is really open. Real interfaces between families mix and dope each other, which is left out. Against the centre of the top levels in cells of 256 atoms, in r²SCAN without spin–orbit coupling, an alloy's valence edge was mostly within 0.04 eV, but up to 0.12 too low in alloys of very unlike anions, whose highest, partly localised level lay up to 0.18 above it. The small cell also mixes the valleys, so the conduction edge can lie 0.3 eV above the cell's lowest level, and is then uncertain by about 0.1.", "definition": "A barrier is the step in energy that a carrier meets in passing from the first layer into the second, as the mean of the superlattice's two interfaces. For electrons it is the second layer's conduction edge less the first's, and for holes the first layer's valence edge less the second's.", "barriers_eV": {"HSE06": {"electrons": 0.103, "holes": 0.92}, "HSE06 with spin–orbit coupling": {"electrons": 0.103, "holes": 0.943}}, "alignment_as_calculated": "of type I, with both carriers in the first layer, though its smaller barrier is near enough to zero for the method's error to change the type", "first_layer": {"material": "Ge0.9375Sn0.0625", "cell": "one special quasirandom structure of 32 atoms", "unstrained_a_by_Vegards_law_A": 5.705, "mean_strain_in_plane_percent": -0.95, "strain_along_growth_axis_percent": 0.6, "mean_tensile_stress_in_plane_GPa": -1.8, "mean_bond_lengths_A": {"Ge–Ge": 2.445, "Ge–Sn": 2.568}, "band_gap_eV": {"HSE06": 0.586, "HSE06 with spin–orbit coupling": 0.483}, "HSE06_valleys_above_conduction_edge_eV": {"L": [0.16, 0.18, 0.0, 0.01], "Γ": [0.06], "Δ": [0.37, 0.37, 0.26], "X": [0.48, 0.53, 0.35]}, "splitting_of_top_two_valence_bands_from_its_parents_under_this_strain_eV": 0.074, "small_cells_own_highest_level_above_the_valence_edge_eV": 0.001, "structure_before_relaxing": {"cell_A": [[7.992, 0.0, 0.0], [0.0, 11.302, 0.0], [0.0, 0.0, 8.114]], "symbols": ["Ge", "Ge", "Ge", "Ge", "Ge", "Ge", "Ge", "Ge", "Ge", "Ge", "Ge", "Ge", "Ge", "Sn", "Ge", "Ge", "Ge", "Ge", "Ge", "Ge", "Ge", "Ge", "Ge", "Ge", "Ge", "Ge", "Ge", "Ge", "Ge", "Ge", "Ge", "Sn"], "positions_A": [[0.0, 0.0, 1.014], [0.0, 1.413, 3.043], [1.998, 2.826, 3.043], [1.998, 4.238, 1.014], [0.0, 0.0, 5.071], [0.0, 1.413, 7.1], [1.998, 2.826, 7.1], [1.998, 4.238, 5.071], [0.0, 5.651, 1.014], [0.0, 7.064, 3.043], [1.998, 8.476, 3.043], [1.998, 9.889, 1.014], [0.0, 5.651, 5.071], [0.0, 7.064, 7.1], [1.998, 8.476, 7.1], [1.998, 9.889, 5.071], [3.996, 0.0, 1.014], [3.996, 1.413, 3.043], [5.994, 2.826, 3.043], [5.994, 4.238, 1.014], [3.996, 0.0, 5.071], [3.996, 1.413, 7.1], [5.994, 2.826, 7.1], [5.994, 4.238, 5.071], [3.996, 5.651, 1.014], [3.996, 7.064, 3.043], [5.994, 8.476, 3.043], [5.994, 9.889, 1.014], [3.996, 5.651, 5.071], [3.996, 7.064, 7.1], [5.994, 8.476, 7.1], [5.994, 9.889, 5.071]]}, "structure_after_relaxing": {"cell_A": [[7.992, 0.0, 0.0], [0.0, 11.302, 0.0], [0.0, 0.0, 8.116]], "symbols": ["Ge", "Ge", "Ge", "Ge", "Ge", "Ge", "Ge", "Ge", "Ge", "Ge", "Ge", "Ge", "Ge", "Sn", "Ge", "Ge", "Ge", "Ge", "Ge", "Ge", "Ge", "Ge", "Ge", "Ge", "Ge", "Ge", "Ge", "Ge", "Ge", "Ge", "Ge", "Sn"], "positions_A": [[0.003, 0.005, 1.016], [0.017, 1.43, 3.031], [2.015, 2.831, 3.028], [2.012, 4.207, 1.03], [0.086, 0.081, 5.074], [0.017, 1.43, 7.117], [1.998, 2.854, 7.117], [2.012, 4.212, 5.056], [0.013, 5.557, 1.098], [0.019, 7.028, 3.023], [2.002, 8.483, 3.04], [2.015, 9.907, 1.027], [-0.002, 5.582, 4.983], [0.014, 7.034, 7.114], [2.08, 8.564, 7.098], [2.018, 9.917, 5.055], [3.995, 0.028, 1.034], [3.981, 1.429, 3.031], [5.978, 2.808, 3.044], [5.976, 4.208, 1.03], [3.917, 0.106, 5.061], [3.981, 1.433, 7.119], [5.995, 2.832, 7.101], [5.978, 4.21, 5.055], [3.976, 5.635, 1.015], [3.981, 7.034, 3.026], [5.996, 8.401, 2.957], [5.978, 9.903, 1.037], [3.995, 5.659, 5.071], [3.973, 7.042, 7.119], [5.902, 8.483, 7.198], [5.982, 9.898, 5.059]]}}, "second_layer": {"material": "In0.375Al0.625P0.8125Sb0.1875", "cell": "one special quasirandom structure of 32 atoms", "unstrained_a_by_Vegards_law_A": 5.749, "mean_strain_in_plane_percent": -1.7, "strain_along_growth_axis_percent": 0.62, "mean_tensile_stress_in_plane_GPa": -2.6, "mean_bond_lengths_A": {"Al–P": 2.379, "Al–Sb": 2.591, "In–P": 2.531, "In–Sb": 2.704}, "band_gap_eV": {"HSE06": 1.609, "HSE06 with spin–orbit coupling": 1.529}, "HSE06_valleys_above_conduction_edge_eV": {"X": [0.15, 0.2, 0.0], "Δ": [0.27, 0.31, 0.09], "Γ": [0.69], "L": [0.83, 0.85, 0.73, 0.72]}, "splitting_of_top_two_valence_bands_from_its_parents_under_this_strain_eV": 0.115, "small_cells_own_highest_level_above_the_valence_edge_eV": 0.044, "structure_before_relaxing": {"cell_A": [[7.992, 0.0, 0.0], [0.0, 11.302, 0.0], [0.0, 0.0, 8.215]], "symbols": ["In", "P", "Al", "P", "Al", "P", "Al", "P", "In", "P", "Al", "P", "In", "Sb", "Al", "P", "Al", "P", "In", "P", "Al", "P", "In", "Sb", "In", "P", "Al", "P", "Al", "P", "Al", "Sb"], "positions_A": [[0.0, 0.0, 1.027], [0.0, 1.413, 3.08], [1.998, 2.826, 3.08], [1.998, 4.238, 1.027], [0.0, 0.0, 5.134], [0.0, 1.413, 7.188], [1.998, 2.826, 7.188], [1.998, 4.238, 5.134], [0.0, 5.651, 1.027], [0.0, 7.064, 3.08], [1.998, 8.476, 3.08], [1.998, 9.889, 1.027], [0.0, 5.651, 5.134], [0.0, 7.064, 7.188], [1.998, 8.476, 7.188], [1.998, 9.889, 5.134], [3.996, 0.0, 1.027], [3.996, 1.413, 3.08], [5.994, 2.826, 3.08], [5.994, 4.238, 1.027], [3.996, 0.0, 5.134], [3.996, 1.413, 7.188], [5.994, 2.826, 7.188], [5.994, 4.238, 5.134], [3.996, 5.651, 1.027], [3.996, 7.064, 3.08], [5.994, 8.476, 3.08], [5.994, 9.889, 1.027], [3.996, 5.651, 5.134], [3.996, 7.064, 7.188], [5.994, 8.476, 7.188], [5.994, 9.889, 5.134]]}, "structure_after_relaxing": {"cell_A": [[7.992, 0.0, 0.0], [0.0, 11.302, 0.0], [0.0, 0.0, 8.18]], "symbols": ["In", "P", "Al", "P", "Al", "P", "Al", "P", "In", "P", "Al", "P", "In", "Sb", "Al", "P", "Al", "P", "In", "P", "Al", "P", "In", "Sb", "In", "P", "Al", "P", "Al", "P", "Al", "Sb"], "positions_A": [[0.055, -0.072, 1.02], [0.154, 1.375, 3.135], [2.052, 2.787, 3.075], [2.038, 4.004, 1.042], [0.188, 0.079, 5.116], [0.16, 1.38, 7.094], [2.043, 2.806, 7.156], [2.156, 4.127, 5.094], [0.063, 5.541, 1.136], [0.045, 7.266, 2.987], [2.026, 8.566, 3.058], [2.136, 9.811, 1.04], [0.202, 5.726, 4.968], [0.013, 7.243, 7.207], [2.139, 8.68, 7.148], [2.027, 9.902, 5.085], [3.935, -0.023, 1.046], [3.839, 1.269, 3.036], [5.951, 2.621, 3.011], [5.966, 4.173, 1.055], [3.834, 0.095, 5.099], [3.857, 1.277, 7.196], [5.981, 2.668, 7.233], [5.894, 4.33, 5.098], [3.933, 5.67, 1.031], [3.929, 7.148, 3.125], [5.949, 8.434, 2.968], [5.854, 9.872, 1.058], [3.819, 5.827, 5.102], [3.9, 7.132, 7.098], [5.774, 8.545, 7.276], [5.991, 9.967, 5.096]]}}, "superlattice_before_relaxing": {"cell_A": [[7.992, 0.0, 0.0], [0.0, 11.302, 0.0], [0.0, 0.0, 32.594]], "symbols": ["Ge", "Ge", "Ge", "Ge", "Ge", "Ge", "Ge", "Ge", "Ge", "Ge", "Ge", "Ge", "Ge", "Sn", "Ge", "Ge", "Ge", "Ge", "Ge", "Ge", "Ge", "Ge", "Ge", "Ge", "Ge", "Ge", "Ge", "Ge", "Ge", "Ge", "Ge", "Sn", "Ge", "Ge", "Ge", "Ge", "Ge", "Ge", "Ge", "Ge", "Ge", "Ge", "Ge", "Ge", "Ge", "Sn", "Ge", "Ge", "Ge", "Ge", "Ge", "Ge", "Ge", "Ge", "Ge", "Ge", "Ge", "Ge", "Ge", "Ge", "Ge", "Ge", "Ge", "Sn", "In", "P", "Al", "P", "Al", "P", "Al", "P", "In", "P", "Al", "P", "In", "Sb", "Al", "P", "Al", "P", "In", "P", "Al", "P", "In", "Sb", "In", "P", "Al", "P", "Al", "P", "Al", "Sb", "In", "P", "Al", "P", "Al", "P", "Al", "P", "In", "P", "Al", "P", "In", "Sb", "Al", "P", "Al", "P", "In", "P", "Al", "P", "In", "Sb", "In", "P", "Al", "P", "Al", "P", "Al", "Sb"], "positions_A": [[0.003, 0.005, 1.016], [0.017, 1.43, 3.031], [2.015, 2.831, 3.028], [2.012, 4.207, 1.03], [0.086, 0.081, 5.074], [0.017, 1.43, 7.117], [1.998, 2.854, 7.117], [2.012, 4.212, 5.056], [0.013, 5.557, 1.098], [0.019, 7.028, 3.023], [2.002, 8.483, 3.04], [2.015, 9.907, 1.027], [7.99, 5.582, 4.983], [0.014, 7.034, 7.114], [2.08, 8.564, 7.098], [2.018, 9.917, 5.055], [3.995, 0.028, 1.034], [3.981, 1.429, 3.031], [5.978, 2.808, 3.044], [5.976, 4.208, 1.03], [3.917, 0.106, 5.061], [3.981, 1.433, 7.119], [5.995, 2.832, 7.101], [5.978, 4.21, 5.055], [3.976, 5.635, 1.015], [3.981, 7.034, 3.026], [5.996, 8.401, 2.957], [5.978, 9.903, 1.037], [3.995, 5.659, 5.071], [3.973, 7.042, 7.119], [5.902, 8.483, 7.198], [5.982, 9.898, 5.059], [0.003, 0.005, 9.132], [0.017, 1.43, 11.147], [2.015, 2.831, 11.144], [2.012, 4.207, 9.146], [0.086, 0.081, 13.19], [0.017, 1.43, 15.233], [1.998, 2.854, 15.233], [2.012, 4.212, 13.172], [0.013, 5.557, 9.214], [0.019, 7.028, 11.14], [2.002, 8.483, 11.157], [2.015, 9.907, 9.144], [7.99, 5.582, 13.099], [0.014, 7.034, 15.23], [2.08, 8.564, 15.215], [2.018, 9.917, 13.172], [3.995, 0.028, 9.15], [3.981, 1.429, 11.147], [5.978, 2.808, 11.16], [5.976, 4.208, 9.147], [3.917, 0.106, 13.177], [3.981, 1.433, 15.235], [5.995, 2.832, 15.217], [5.978, 4.21, 13.172], [3.976, 5.635, 9.131], [3.981, 7.034, 11.143], [5.996, 8.401, 11.074], [5.978, 9.903, 9.153], [3.995, 5.659, 13.188], [3.973, 7.042, 15.235], [5.902, 8.483, 15.314], [5.982, 9.898, 13.175], [0.055, 11.23, 17.252], [0.154, 1.375, 19.367], [2.052, 2.787, 19.307], [2.038, 4.004, 17.275], [0.188, 0.079, 21.349], [0.16, 1.38, 23.326], [2.043, 2.806, 23.389], [2.156, 4.127, 21.327], [0.063, 5.541, 17.368], [0.045, 7.266, 19.22], [2.026, 8.566, 19.29], [2.136, 9.811, 17.273], [0.202, 5.726, 21.201], [0.013, 7.243, 23.44], [2.139, 8.68, 23.381], [2.027, 9.902, 21.318], [3.935, 11.279, 17.279], [3.839, 1.269, 19.269], [5.951, 2.621, 19.243], [5.966, 4.173, 17.288], [3.834, 0.095, 21.332], [3.857, 1.277, 23.429], [5.981, 2.668, 23.466], [5.894, 4.33, 21.33], [3.933, 5.67, 17.264], [3.929, 7.148, 19.358], [5.949, 8.434, 19.2], [5.854, 9.872, 17.291], [3.819, 5.827, 21.335], [3.9, 7.132, 23.331], [5.774, 8.545, 23.509], [5.991, 9.967, 21.329], [0.055, 11.23, 25.433], [0.154, 1.375, 27.548], [2.052, 2.787, 27.488], [2.038, 4.004, 25.455], [0.188, 0.079, 29.529], [0.16, 1.38, 31.507], [2.043, 2.806, 31.569], [2.156, 4.127, 29.508], [0.063, 5.541, 25.549], [0.045, 7.266, 27.4], [2.026, 8.566, 27.471], [2.136, 9.811, 25.453], [0.202, 5.726, 29.381], [0.013, 7.243, 31.621], [2.139, 8.68, 31.562], [2.027, 9.902, 29.498], [3.935, 11.279, 25.459], [3.839, 1.269, 27.45], [5.951, 2.621, 27.424], [5.966, 4.173, 25.468], [3.834, 0.095, 29.512], [3.857, 1.277, 31.609], [5.981, 2.668, 31.646], [5.894, 4.33, 29.511], [3.933, 5.67, 25.445], [3.929, 7.148, 27.539], [5.949, 8.434, 27.381], [5.854, 9.872, 25.471], [3.819, 5.827, 29.516], [3.9, 7.132, 31.511], [5.774, 8.545, 31.689], [5.991, 9.967, 29.509]]}, "superlattice_after_relaxing": {"cell_A": [[7.992, 0.0, 0.0], [0.0, 11.302, 0.0], [0.0, 0.0, 32.594]], "symbols": ["Ge", "Ge", "Ge", "Ge", "Ge", "Ge", "Ge", "Ge", "Ge", "Ge", "Ge", "Ge", "Ge", "Sn", "Ge", "Ge", "Ge", "Ge", "Ge", "Ge", "Ge", "Ge", "Ge", "Ge", "Ge", "Ge", "Ge", "Ge", "Ge", "Ge", "Ge", "Sn", "Ge", "Ge", "Ge", "Ge", "Ge", "Ge", "Ge", "Ge", "Ge", "Ge", "Ge", "Ge", "Ge", "Sn", "Ge", "Ge", "Ge", "Ge", "Ge", "Ge", "Ge", "Ge", "Ge", "Ge", "Ge", "Ge", "Ge", "Ge", "Ge", "Ge", "Ge", "Sn", "In", "P", "Al", "P", "Al", "P", "Al", "P", "In", "P", "Al", "P", "In", "Sb", "Al", "P", "Al", "P", "In", "P", "Al", "P", "In", "Sb", "In", "P", "Al", "P", "Al", "P", "Al", "Sb", "In", "P", "Al", "P", "Al", "P", "Al", "P", "In", "P", "Al", "P", "In", "Sb", "Al", "P", "Al", "P", "In", "P", "Al", "P", "In", "Sb", "In", "P", "Al", "P", "Al", "P", "Al", "Sb"], "positions_A": [[0.034, 0.035, 0.992], [0.012, 1.561, 2.97], [2.013, 2.974, 2.999], [2.014, 4.226, 0.913], [0.083, 0.208, 5.025], [0.017, 1.551, 7.082], [2.0, 2.976, 7.11], [2.007, 4.339, 5.044], [0.046, 5.613, 1.154], [0.023, 7.153, 3.023], [2.002, 8.606, 3.056], [2.039, 9.947, 1.01], [7.985, 5.712, 4.983], [0.018, 7.173, 7.102], [2.083, 8.702, 7.104], [2.018, 10.047, 5.056], [3.969, 0.098, 1.049], [3.982, 1.581, 3.001], [5.976, 2.957, 3.113], [5.974, 4.323, 1.113], [3.921, 0.228, 5.023], [3.981, 1.55, 7.096], [5.994, 2.95, 7.131], [5.979, 4.335, 5.113], [3.943, 5.716, 0.993], [3.981, 7.169, 2.985], [6.0, 8.542, 2.913], [5.955, 9.974, 0.924], [3.998, 5.782, 5.038], [3.971, 7.173, 7.086], [5.9, 8.616, 7.204], [5.984, 10.011, 5.044], [0.005, 0.133, 9.104], [0.017, 1.56, 11.113], [2.015, 2.966, 11.177], [2.014, 4.328, 9.154], [0.089, 0.215, 13.148], [0.007, 1.513, 15.202], [2.025, 2.879, 15.269], [2.018, 4.344, 13.233], [0.016, 5.682, 9.188], [0.023, 7.147, 11.111], [2.001, 8.607, 11.171], [2.015, 10.034, 9.155], [7.987, 5.713, 13.067], [0.011, 7.125, 15.207], [2.084, 8.633, 15.186], [2.024, 10.061, 13.182], [3.991, 0.157, 9.14], [3.979, 1.56, 11.138], [5.977, 2.936, 11.157], [5.975, 4.338, 9.155], [3.918, 0.247, 13.172], [3.992, 1.424, 15.312], [5.968, 2.876, 15.14], [5.971, 4.341, 13.159], [3.974, 5.764, 9.099], [3.98, 7.16, 11.11], [5.998, 8.525, 11.102], [5.977, 10.032, 9.171], [3.999, 5.793, 13.148], [3.969, 7.124, 15.204], [5.89, 8.576, 15.35], [5.981, 10.034, 13.217], [0.024, 11.212, 17.276], [0.157, 1.258, 19.443], [2.05, 2.654, 19.358], [2.024, 3.955, 17.386], [0.189, -0.047, 21.4], [0.155, 1.264, 23.362], [2.041, 2.683, 23.4], [2.162, 4.01, 21.356], [0.038, 5.475, 17.337], [0.043, 7.148, 19.236], [2.021, 8.454, 19.282], [2.106, 9.753, 17.265], [0.205, 5.596, 21.209], [0.01, 7.111, 23.452], [2.139, 8.546, 23.383], [2.024, 9.775, 21.326], [3.967, 11.183, 17.314], [3.833, 1.135, 19.318], [5.953, 2.473, 19.147], [5.966, 4.035, 17.169], [3.83, -0.032, 21.373], [3.859, 1.163, 23.448], [5.978, 2.565, 23.417], [5.89, 4.2, 21.24], [3.948, 5.582, 17.303], [3.923, 7.036, 19.412], [5.949, 8.292, 19.246], [5.882, 9.766, 17.373], [3.821, 5.708, 21.37], [3.905, 7.004, 23.364], [5.776, 8.418, 23.51], [5.99, 9.852, 21.345], [0.051, 11.111, 25.463], [0.152, 1.253, 27.584], [2.051, 2.657, 27.459], [2.034, 3.888, 25.45], [0.19, -0.049, 29.568], [0.155, 1.278, 31.555], [2.027, 2.755, 31.503], [2.15, 4.013, 29.437], [0.059, 5.42, 25.57], [0.043, 7.145, 27.425], [2.027, 8.44, 27.456], [2.134, 9.69, 25.447], [0.201, 5.609, 29.413], [0.017, 7.136, 31.674], [2.151, 8.601, 31.55], [2.027, 9.773, 29.472], [3.938, 11.154, 25.465], [3.843, 1.147, 27.451], [5.952, 2.508, 27.42], [5.966, 4.045, 25.448], [3.834, -0.03, 29.51], [3.872, 1.261, 31.553], [6.005, 2.632, 31.747], [5.901, 4.201, 29.525], [3.935, 5.544, 25.474], [3.932, 7.029, 27.565], [5.949, 8.311, 27.355], [5.854, 9.749, 25.46], [3.824, 5.692, 29.538], [3.898, 7.002, 31.561], [5.77, 8.428, 31.624], [5.993, 9.845, 29.461]]}, "run_times": ["r²SCAN+rVV10 relaxation of a strained layer in VASP, 2 runs (32 atoms): 1,733 to 2,068 s each on 16 vCPUs (AMD EPYC, Intel Xeon).", "r²SCAN and HSE06 levels of a strained layer in VASP, 2 runs (32 atoms): 679 to 3,410 s each on 16 vCPUs (AMD EPYC, Intel Xeon).", "r²SCAN levels of a strained layer, without and with spin–orbit coupling, in VASP, 2 runs (32 atoms): 338 to 755 s each on 16 vCPUs (AMD EPYC).", "r²SCAN relaxation of the superlattice in VASP (128 atoms): 2,222 s on 60 vCPUs (Intel Xeon)."]}